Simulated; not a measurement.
{"formula": "Y3ScP4", "space_group": "P2/c", "property": "band gap", "method": {"name": "HSE06, without phonons or spin–orbit coupling", "program": "dft", "known_error": "In our tests HSE06 closed several narrow gaps, of up to 0.3 eV, and an optical one of 0.75 eV. A zero can also be false where the real crystal has a lower symmetry."}, "structure": {"cell": {"a": 6.853, "b": 7.919, "c": 6.859, "beta": 109.47}, "sites": [["Y", "2e", 0, 0.1238, 0.25], ["Y", "2e", 0, 0.6268, 0.25], ["Y", "2f", 0.5, 0.3735, 0.25], ["Sc", "2f", 0.5, 0.8765, 0.25], ["P", "4g", 0.2543, 0.3696, 0.5054], ["P", "4g", 0.2606, 0.1193, 0.9994]], "relaxed_in": "r²SCAN", "starting_structure": "a calculated one from the Alexandria database"}, "values": {"band_gap_eV": 0.0}, "ground_state": {"method": "r²SCAN", "program": "dft", "energy_above_hull_meV_per_atom": 22, "band_gap_eV": 0.0, "magnetic_order": "none"}, "notes_on_the_results": {"notes": ["The valence and conduction bands overlap, by at least 0.49 eV."]}, "run_times": {"this_property": ["HSE06 single point with band energies (16 atoms, 48 k-points, bands at 5 k-points): 32 s on 16 vCPUs (AMD EPYC)."]}}